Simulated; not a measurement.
{"formula": "YAgCr2O8", "space_group": "I-4m2", "property": "orbital make-up of the electronic states", "method": {"name": "r²SCAN, with Löwdin's projections of the states", "program": "our DFT code", "known_error": "In our tests on 61 crystals, our DFT code and VASP agreed within 0.05 eV on a centre and 1 point on a share nine times in ten, but another choice of orbitals often changes a share by 10 to 60% of itself, and typically moves a centre by 0.1 eV, or by 0.3 for an early metal's d and 0.7 for a metal's p."}, "notes": ["Our DFT code projects the states on free atoms' orbitals, made orthogonal by Löwdin's method, and our own script averages over energy, so counts and shares are approximate.", "A shell's centre is the mean energy of the middle 80% of its filled states, over all its element's atoms, and its marks are the means around their 10% and 90% points. Its count includes its share of the bonds, so a formally empty shell has one too.", "What a shell has below the lowest energy that is counted, as in the 2s bands of N, O and F, is left out, so its count can be short.", "Energies are from the valence-band top, and states are counted down to −12 eV. A shell may have gaps between its marks, so its centre is a mean and needn't be a level. Weight in a distant band can pull a mark far out, and the centre too.", "The shares of the highest filled and the lowest empty state are means over any states that are degenerate with them. Those within 0.3 eV can differ, since a flatter band nearby can outweigh that state.", "The rest of the states lies in shells that aren't named, such as most elements' outer s, or in no orbital, as between the atoms. Most metals' empty p shells aren't projected on, so their neighbours' counts and shares take in part of that weight.", "The d shell of Y is wide enough to take in part of the neighbours' states, so its weight in the filled states can be too high.", "The remaining notes are on the crystal's structure and ground state.", "The gap in r²SCAN is typically 20 to 30% too narrow, by our tests."], "values": {"filled_shells": {"Ag 4d": {"electrons_per_atom": 9.8, "centre_eV": -1.1, "lower_mark_eV": -3.5, "upper_mark_eV": -0.3}, "Y 4d": {"electrons_per_atom": 1.1, "centre_eV": -4.12, "lower_mark_eV": -5.6, "upper_mark_eV": -2.0}, "Cr 3d": {"electrons_per_atom": 3.9, "centre_eV": -4.93, "lower_mark_eV": -5.6, "upper_mark_eV": -3.2}, "O 2p": {"electrons_per_atom": 4.7, "centre_eV": -3.44, "lower_mark_eV": -5.4, "upper_mark_eV": -1.4}}, "shares_within_0.3_eV_of_the_valence_band_top_percent": {"Ag 4d": 66, "O 2p": 23, "Cr 3d": 6, "the rest": 4}, "shares_within_0.3_eV_of_the_conduction_band_bottom_percent": {"Cr 3d": 54, "O 2p": 30, "Y 4d": 8, "Ag 4d": 1, "the rest": 7}, "shares_of_the_highest_filled_state_percent": {"Ag 4d": 67, "O 2p": 24, "Cr 3d": 5, "the rest": 4}, "shares_of_the_lowest_empty_state_percent": {"Cr 3d": 51, "O 2p": 24, "Y 4d": 18, "Ag 4d": 3, "the rest": 4}}, "structure": {"cell": {"a": 7.142, "c": 6.282}, "sites": [["Ag", "2a", 0, 0, 0], ["Y", "2c", 0, 0.5, 0.25], ["Cr", "2b", 0, 0, 0.5], ["Cr", "2d", 0, 0.5, 0.75], ["O", "8i", 0.1884, 0, 0.6497], ["O", "8i", 0.322, 0, 0.0827]], "relaxed_in": "r²SCAN", "starting_structure": "a calculated one from the Alexandria database"}, "ground_state": {"method": "r²SCAN", "program": "our DFT code", "energy_above_hull_meV_per_atom": 1, "magnetic_order": "none"}, "run_times": {"this_property": ["Our DFT code, r²SCAN single point with density of states (12 atoms, 6×6×6 k-mesh, 12×12×12 k-mesh for the density of states): 18 s on 16 vCPUs (AMD EPYC)."]}}